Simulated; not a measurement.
{"formula": "Ni6Zn5Al", "space_group": "P2/m", "property": "Bader charges", "method": {"name": "r²SCAN, with Bader's analysis of the density", "program": "our DFT code", "known_error": "In our tests on over 100 crystals, our DFT code's and VASP's mean charges of an element differed by 0.01 e in the median, and by about 0.3 e at most, in perchlorates, where our DFT code's match a calculation with all the electrons."}, "notes": ["Sites are numbered by element in the order of the structure's list, and are given only where an element's atoms differ by 0.05 e or more.", "A Bader charge is not an oxidation state: in a salt it's usually smaller, and in an alloy it also counts how the atoms share the space.", "Our own script averages the atoms' charges, and gives any maximum of the density on a bond between two like atoms of a non-metal or metalloid to those atoms.", "Electrons between the atoms, as in an electride, count as an atom's unless the density has a maximum there."], "structure": {"cell": {"a": 4.191, "b": 5.367, "c": 6.258, "beta": 98.76}, "sites": [["Ni", "2i", 0, 0.2524, 0], ["Ni", "4o", 0.3401, 0.2507, 0.6692], ["Zn", "1d", 0.5, 0, 0], ["Zn", "2m", 0.1617, 0, 0.3337], ["Zn", "2n", 0.1617, 0.5, 0.3358], ["Al", "1e", 0.5, 0.5, 0]], "relaxed_in": "r²SCAN", "starting_structure": "a calculated one from the Alexandria database"}, "values": {"mean_charges_e": {"Ni": -0.47, "Zn": 0.2, "Al": 1.84}, "charges_of_unlike_sites_e": {"Ni1": -0.58, "Ni2": -0.42, "Zn1": 0.13, "Zn2": 0.23, "Zn3": 0.21}, "mean_basin_volumes_Å3": {"Ni": 12.8, "Zn": 11.2, "Al": 5.9}}, "ground_state": {"method": "r²SCAN", "program": "our DFT code", "energy_above_hull_meV_per_atom": 0, "magnetic_order": "none"}, "run_times": {"this_property": ["Our DFT code, r²SCAN single point with Bader charges (12 atoms, 648 k-points): 27 s on 16 vCPUs (AMD EPYC)."]}}